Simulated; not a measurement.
{"series": "Exchange of hydroxide, oxide or water for C₅H₈O₂, to give Zr(IV) with 1 × acetylacetonate, at a net charge of q", "what_changes": "the net charge q, by protons", "about": "These values are gathered from the members' own records, and the series may have further members that aren't given here. A pair of members is compared in the methods that have both. The methods disagree on it if two put it in opposite orders, each by more than any stated margin, and it's otherwise too close to tell if one is within that margin. Signs are counted likewise. A percentage is null where the mean size is within the margin. Agreement between methods doesn't show that they're right.", "quantities": [{"quantity": "log₁₀ K of exchange, with 12 outer waters", "methods_and_checks": ["Single points in def2-TZVPD and SMD water, with any CCSD(T) in a local approximation (DLPNO) and near its basis limit, on B3LYP-D4's structures and vibrations of the lowest forms that a learned potential proposed, at 25 °C. Any CCSD(T) has ωB97M-V's outer waters. All methods share their arrangements, which scatter by about 6 kJ/mol a solute, so small differences between members may be chance. We found too few measured constants of this sort to check it. As a rough guide, this is the check of our binding constants. Against 553 binding constants that were measured, or follow from measured constants, ωB97M-V's values with 12 outer waters were 2.5 powers of ten off on average (50% of their mean size), with a mean error of +1.8."], "members": [{"member": "q = +2", "note": "[Zr(OH)₂(H₂O)₆]²⁺ + C₅H₈O₂ ⇌ [Zr(C₅H₇O₂)(OH)(H₂O)₄]²⁺ + 3 H₂O.", "ωB97M-V": 5.0, "PBE0-D3(BJ)": 10.7, "r²SCAN-D4": 8.6}, {"member": "q = 0", "note": "[Zr(OH)₄(H₂O)₂] + C₅H₈O₂ ⇌ [Zr(C₅H₇O₂)(OH)₃(H₂O)] + 2 H₂O.", "ωB97M-V": 6.7, "PBE0-D3(BJ)": 9.2, "r²SCAN-D4": 9.2, "CCSD(T)": 6.2}], "agreement": {"margin": 0.5, "all methods": {"on_each_member's_sign": {"agree": 2, "disagree": 0}, "on_each_pair's_order": {"agree": 0, "disagree": 1}}, "PBE0-D3(BJ) against ωB97M-V": {"on_each_member's_sign": {"agree": 2, "disagree": 0}, "on_each_pair's_order": {"agree": 0, "disagree": 1}, "mean_difference": 4.1, "mean_absolute_difference_as_percent_of_the_mean_size": 70.1, "mean_absolute_difference_in_changes_between_members_as_percent_of_their_mean_size": 188.2}, "r²SCAN-D4 against ωB97M-V": {"on_each_member's_sign": {"agree": 2, "disagree": 0}, "on_each_pair's_order": {"agree": 1, "disagree": 0}, "mean_difference": 3.05, "mean_absolute_difference_as_percent_of_the_mean_size": 52.1, "mean_absolute_difference_in_changes_between_members_as_percent_of_their_mean_size": 64.7}}}, {"quantity": "log₁₀ K of exchange, with no outer waters", "methods_and_checks": ["Single points in def2-TZVPD and SMD water, with any CCSD(T) in a local approximation (DLPNO) and near its basis limit, on B3LYP-D4's structures and vibrations of the lowest forms that a learned potential proposed, at 25 °C. Each species' form was chosen by ωB97M-V, allowing for outer waters, and so needn't be its lowest without them, or in another method. We found too few measured constants of this sort to check it. As a rough guide, this is the check of our binding constants. Against 553 binding constants that were measured, or follow from measured constants, ωB97M-V's values with no outer waters were 9.3 powers of ten off on average (185% of their mean size), with a mean error of +9.3."], "members": [{"member": "q = +2", "note": "[Zr(OH)₂(H₂O)₆]²⁺ + C₅H₈O₂ ⇌ [Zr(C₅H₇O₂)(OH)(H₂O)₄]²⁺ + 3 H₂O.", "ωB97M-V": 8.5, "PBE0-D3(BJ)": 11.6, "r²SCAN-D4": 10.3, "LC-ωPBE-D3(BJ)": 9.0}, {"member": "q = 0", "note": "[Zr(OH)₄(H₂O)₂] + C₅H₈O₂ ⇌ [Zr(C₅H₇O₂)(OH)₃(H₂O)] + 2 H₂O.", "ωB97M-V": 7.7, "PBE0-D3(BJ)": 9.7, "r²SCAN-D4": 10.2, "LC-ωPBE-D3(BJ)": 7.0, "CCSD(T)": 7.1}], "agreement": {"margin": 0.5, "all methods": {"on_each_member's_sign": {"agree": 2, "disagree": 0}, "on_each_pair's_order": {"agree": 0, "disagree": 0, "too_close_to_tell": 1}}, "PBE0-D3(BJ) against ωB97M-V": {"on_each_member's_sign": {"agree": 2, "disagree": 0}, "on_each_pair's_order": {"agree": 1, "disagree": 0}, "mean_difference": 2.55, "mean_absolute_difference_as_percent_of_the_mean_size": 31.5, "mean_absolute_difference_in_changes_between_members_as_percent_of_their_mean_size": 137.5}, "r²SCAN-D4 against ωB97M-V": {"on_each_member's_sign": {"agree": 2, "disagree": 0}, "on_each_pair's_order": {"agree": 0, "disagree": 0, "too_close_to_tell": 1}, "mean_difference": 2.15, "mean_absolute_difference_as_percent_of_the_mean_size": 26.5, "mean_absolute_difference_in_changes_between_members_as_percent_of_their_mean_size": 87.5}, "LC-ωPBE-D3(BJ) against ωB97M-V": {"on_each_member's_sign": {"agree": 2, "disagree": 0}, "on_each_pair's_order": {"agree": 1, "disagree": 0}, "mean_difference": -0.1, "mean_absolute_difference_as_percent_of_the_mean_size": 7.4, "mean_absolute_difference_in_changes_between_members_as_percent_of_their_mean_size": 150.0}}}, {"quantity": "the product's shortest bond from the centre to that ligand, in Å", "methods_and_checks": ["B3LYP-D4 in C-PCM water, with no outer waters. Each species' form was chosen by ωB97M-V, allowing for outer waters, and so needn't be its lowest without them, or in another method."], "members": [{"member": "q = +2", "note": "In [Zr(C₅H₇O₂)(OH)(H₂O)₄]²⁺.", "B3LYP-D4": 2.117}, {"member": "q = 0", "note": "In [Zr(C₅H₇O₂)(OH)₃(H₂O)].", "B3LYP-D4": 2.174}]}]}